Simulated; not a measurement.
{"formula": "Ti4ZnSiN2", "space_group": "P-6m2", "property": "relaxed structure and formation energy", "method": {"name": "r²SCAN", "program": "dft", "known_error": "On compounds other than oxides and halides in our tests, it missed measured formation enthalpies by 0.06 eV per atom and volumes by 1.6% on average. Its competing phases and elements may have used any of our builds. Put on one zero, their energies agreed within 0.13 meV per atom in nine of ten, but about one magnetic run in fifty ended in another state."}, "notes": ["A learned potential took the relaxation's first steps, and DFT finished it. No distortion of lower symmetry was looked for, except any that an order of spins or orbitals brings, so the crystal may be unstable against one.", "The hull is built from a list of measured and predicted phases of these elements, in the same method. Most of those were relaxed by a learned potential and then loosely by DFT, which in a few left the potential's cell as it was.", "In our tests the cohesive energies of 22 transition metals missed by 0.4 eV per atom on average, and a compound carries its elements' errors in proportion.", "The states at the Fermi level are averaged over about 0.1 eV.", "A label such as Ti1 counts that element's sites, in the structure's order.", "Our list of phases has no other structure of this formula, so none was compared."], "structure": {"cell": {"a": 2.996, "c": 13.012}, "sites": [["Ti", "2g", 0, 0, 0.3455], ["Ti", "2h", "1/3", "2/3", 0.1689], ["Zn", "1a", 0, 0, 0], ["Si", "1d", "1/3", "2/3", 0.5], ["N", "2i", "2/3", "1/3", 0.2541]], "relaxed_in": "r²SCAN", "before_relaxation": {"source": "a calculated one from the Open Quantum Materials Database", "space_group": "P-6m2", "cell": {"a": 2.999, "c": 13.066}, "sites": [["Ti", "2g", 0, 0, 0.3461], ["Ti", "2h", "1/3", "2/3", 0.1683], ["Zn", "1a", 0, 0, 0], ["Si", "1d", "1/3", "2/3", 0.5], ["N", "2i", "2/3", "1/3", 0.2544]]}}, "values": {"formation_energy_eV_per_atom": -1.221, "energy_above_hull_meV_per_atom": 78, "cohesive_energy_eV_per_atom": 5.53, "band_gap_eV": 0.0, "states_at_fermi_level_per_eV_per_atom": 0.53, "unenhanced_sommerfeld_coefficient_mJ_per_K2_per_mol_of_atoms": 1.26, "density_g_per_cm3": 5.14, "volume_Å3_per_atom": 12.64, "magnetic_order": "none", "dimensions_of_bonding": 3, "is_polar": false, "nearest_neighbours_Å": {"Ti–N": 2.05, "Ti–Si": 2.65, "Ti–Zn": 2.8}, "neighbours": {"Ti1": "3 N at 2.10 Å, 3 Si at 2.65 Å and 9 Ti (3 at 2.88 and 6 at 3.00 Å)", "Ti2": "3 N at 2.05 Å, 3 Zn at 2.80 Å and 9 Ti (3 at 2.88 and 6 at 3.00 Å)", "Zn": "6 Ti at 2.80 Å and 6 Zn at 3.00 Å [anticuboctahedron]", "Si": "6 Ti at 2.65 Å", "N": "6 Ti (3 at 2.05 and 3 at 2.10 Å) [NTi₆ octahedron]"}, "shortest_distances_of_other_pairs_Å": {"Si–Si": 3.0}, "lowest_mixture_of_other_formulas": [{"formula": "Ti6N5", "space_group": "C2/m", "share_of_atoms": 0.388, "formation_energy_eV_per_atom": -1.854, "structure_is_from": "Alexandria"}, {"formula": "Ti3SiN", "space_group": "Cmcm", "share_of_atoms": 0.24, "formation_energy_eV_per_atom": -1.291, "structure_is_from": "Alexandria"}, {"formula": "Ti5Si3N", "space_group": "P6_3/mcm", "share_of_atoms": 0.231, "formation_energy_eV_per_atom": -1.096, "structure_is_by_analogy": true}, {"formula": "Ti5Zn39", "space_group": "C2/m", "share_of_atoms": 0.141, "formation_energy_eV_per_atom": -0.119, "structure_is_by_analogy": true}], "energy_above_that_mixture_meV_per_atom": 78}, "notes_on_the_results": {"notes": ["Through its 3 N, each Ti shares edges with 3 Ti, and corners with 9 Ti (Ti–N–Ti 91 to 178°). That count leaves out Zn and Si.", "The formation energy is relative to ω-Ti (lower in r²SCAN than its usual form), hcp Zn, diamond Si and N₂ molecules.", "No lower state came from starting with parallel or opposed spins. The first, coarse run had moments, which died in the relaxation."]}, "run_times": {"relaxation_and_ground_state": ["The learned potential PET-MAD, first guess at the structure, which DFT may not use (8 atoms): 11 s on 4 vCPUs (AMD EPYC).", "r²SCAN single point, 9 runs: from 7 s (8 atoms, 432 k-points, light settings) to 36 s (16 atoms, 288 k-points, spin-polarised, light settings) on 4 vCPUs (AMD EPYC), summing to 2.2 min.", "r²SCAN single point, 2 runs (16 atoms, 288 k-points, spin-polarised, light settings): 22 to 24 s each on 16 vCPUs (AMD EPYC).", "r²SCAN relaxation, 2 runs (8 atoms, 432 k-points, spin-polarised, 5 steps): 10 to 11 s each on 16 vCPUs (AMD EPYC).", "r²SCAN single point with band energies (8 atoms, 507 k-points, bands at 174 k-points): 16 s on 4 vCPUs (AMD EPYC).", "Together these used 29 vCPU-minutes."]}}